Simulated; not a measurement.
{"formula": "CaAs", "space_group": "P-62m", "property": "Bader charges", "method": {"name": "r²SCAN+rVV10, with Bader's analysis of the density", "program": "our DFT code", "known_error": "In our tests on over 100 crystals, our DFT code's and VASP's mean charges of an element differed by 0.01 e in the median, and by about 0.3 e at most, in perchlorates, where our DFT code's match a calculation with all the electrons."}, "notes": ["A Bader charge is not an oxidation state: in a salt it's usually smaller, and in an alloy it also counts how the atoms share the space.", "Our own script averages the atoms' charges, and gives any maximum of the density on a bond between two like atoms of a non-metal or metalloid to those atoms."], "caution": "The crystal's structure or ground state is in some doubt; see the notes after the results.", "structure": {"cell": {"a": 7.831, "c": 5.884}, "sites": [["Ca", "3f", 0.3156, 0, 0], ["Ca", "3g", 0.6497, 0, 0.5], ["As", "2e", 0, 0, 0.2878], ["As", "4h", "1/3", "2/3", 0.2172]], "relaxed_in": "r²SCAN+rVV10", "starting_structure": "a measured one from the Crystallography Open Database"}, "values": {"mean_charges_e": {"Ca": 1.42, "As": -1.42}, "mean_basin_volumes_Å3": {"Ca": 14.7, "As": 37.3}}, "ground_state": {"method": "r²SCAN+rVV10", "program": "our DFT code", "energy_above_hull_meV_per_atom": 0, "magnetic_order": "none"}, "notes_on_the_results": {"notes": ["The remaining notes are on the crystal's structure and ground state.", "Learned potentials relaxed some other structures of this formula and put them higher, and DFT didn't calculate them, so one may still be lower.", "In r²SCAN+rVV10, a gap as narrow as this crystal's is often half the real one, or less."]}, "run_times": {"this_property": ["Our DFT code, r²SCAN+rVV10 single point with Bader charges (12 atoms, 175 k-points): 18 s on 4 vCPUs (AMD EPYC)."]}}